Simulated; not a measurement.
{"step": "COH* → OH* + C*", "face": "hexagonal MoSi₂(10-11)", "about": "Part of a network of reactions for the thermal atomic layer deposition of MoSi2 on itself. The slab was cut from the crystal at rev-vdW-DF2's lattice (a = 4.612, c = 6.600 Å), and is 6.8 Å thick, with its lowest 45% of atoms held and Si outermost. In rev-vdW-DF2 it had the lowest surface energy, by only 0.7%, of 24 endings of 6 low-index faces that aren't polar, each in its smallest cell, at chemical potentials midway between those of the film's equilibria with its two neighbouring solids. In rev-vdW-DF2's tests of this slab with Cl, CO and an adatom, a finer k-mesh than the energies' moved an energy of adsorption by up to 0.02 eV (1.5%), a wider cell (where the site was the same) by 0.02 eV (1.3%), and more held layers by 0.03 eV (2.0%), where the percentages are of those energies' mean size. The solid MoSi2 of a cycle's reactions is the usual form, against which this one's static energy is +0.028 eV an atom in rev-vdW-DF2. The film is taken to be this form of the crystal, though it may grow in another, or be amorphous.", "method": "Plane-wave PAW DFT in our DFT code. rev-vdW-DF2 made the structures and vibrations, from starts that learned potentials proposed, and r²SCAN+rVV10, optB88-vdW and RPBE are single points on those structures. optB88-vdW is close kin to rev-vdW-DF2, so their agreement shows little, and RPBE has no dispersion, so it binds large fragments too weakly. A star marks what is adsorbed. Each fragment is alone in its cell on a clean face, where a film that grows is crowded and rough. Energies are electronic, with no zero-point energy unless they say so. The slab is Mo18Si42, with its lowest 27 atoms held, in a cell of 1.07 nm² by 22.5 Å, with a dipole correction. Its k-mesh is 2×2 shifted for structures and 3×3 for energies, which are extrapolated from a Gaussian smearing of 0.2 eV. Each energy had a search for lower electronic states. rev-vdW-DF2's also tested for a magnet, and the other methods have spin only where it found one. Wavenumbers are with the slab held still, so by the reduced mass the stretch of a bond to one of its atoms is too low, by up to about half where that atom is much the lighter. Reactants and products are each at their lowest found, and apart, from runs that aren't among those timed here. Atoms count as bonded within 1.22 times the sum of their covalent radii plus 0.1 Å, and hollows of different stacking aren't told apart.", "search": "The learned potential PET-MAD began 18 scans and 40 guesses with the bonds half made, and refined the lowest, which it also tried at 24 other places. Another learned potential climbed from 32 copies of the lowest tops. DFT tried 1 of the lowest paths, and a lower one may exist. Moves between sites and conformers are taken to be faster than the step. One calculator jumped between all these structures, which is the likely cause of any warning on its trajectory's energy.", "known_errors": ["Against 15 barriers of small molecules on Ru, Rh, Ir and NiAl, derived from measurements (three are those of functionals that match molecular beams, one of them RPBE), the mean absolute error was 0.41 eV (46% of the mean size) in rev-vdW-DF2, 0.50 (55%) in r²SCAN+rVV10, 0.35 (39%) in optB88-vdW and 0.16 (18%) in RPBE. On average rev-vdW-DF2 put the 7 from the gas 0.56 eV (77%) too low, the 5 splittings on the surface 0.29 eV (31%) too low and the 3 recombinations 0.28 eV (22%) too high. In rev-vdW-DF2, 29 differences between them of over 0.2 eV (0.87 on average) were 58% off, and 86% had the right sign. So rev-vdW-DF2 missed our pass mark (0.2 eV and 25%, with differences under 50% off and 85% right in sign). RPBE met it. Trends between faces are barely tested. No measured case had a halogen, a precursor or a large ligand, or was on Mo or a silicide.", "A random 162 steps were searched again on PET-MAD alone, about three times as hard and from another seed. In rev-vdW-DF2 its top was over 0.1 eV lower (about 14% of a typical barrier) in 24, and that much higher in 11. Only 10 of the lower ones were converged saddles that lead to the products, and those were at most 0.5 eV lower.", "As a test of the program alone, VASP made r²SCAN+rVV10 single points on the same structures for 1099 steps of smaller fragments without spin. Its barriers differed from our DFT code's by a mean 0.004 eV (0.6% of their mean size), and by at most 0.03."], "outcome": "The top is a saddle that was converged on DFT's forces, with a negative curvature along its mode. DFT relaxations from its two sides gave the structures before and after it. Those could stop at 0.05 eV/Å, so either may be a shelf and no true minimum.", "top_above_the_reactants_eV": {"rev-vdW-DF2": 0.69, "r²SCAN+rVV10": 0.68, "optB88-vdW": 0.69, "RPBE": 0.9, "range": "0.22 eV, 30% of their mean size (0.01 eV without RPBE)"}, "reaction_energy_eV": {"rev-vdW-DF2": -1.46, "r²SCAN+rVV10": -1.75, "optB88-vdW": -1.48, "RPBE": -1.23, "range": "0.52 eV, 35% of their mean size (0.29 eV without RPBE)", "signs": "agree"}, "rates": {"about": "By transition-state theory, at kT/h over the highest in free energy of the top and the two sides, with no tunnelling, diffusion or count of equivalent paths. Where two fragments meet, a constant is per site, and is to be multiplied by both coverages. The adsorbate's atoms vibrate harmonically on a rigid slab, with imaginary modes and those under 50 cm⁻¹ raised to that, which understates the entropy of what is loosely bound.", "°C": [200, 300, 400], "forward": {"rev-vdW-DF2_zero_point_change_to_the_top_eV": -0.05, "rev-vdW-DF2_prefactor_over_the_top_at_300_°C_per_s": "2.3e+12", "log10_rate_constant_per_s": {"rev-vdW-DF2": [5.4, 6.7, 7.5], "r²SCAN+rVV10": [5.6, 6.8, 7.6], "optB88-vdW": [5.5, 6.7, 7.6], "RPBE": [3.2, 4.8, 6.0], "range": [2.4, 2.0, 1.6], "range_without_RPBE": [0.2, 0.1, 0.1]}}, "backward": {"rev-vdW-DF2_zero_point_change_to_the_top_eV": -0.02, "rev-vdW-DF2_prefactor_over_the_top_at_300_°C_per_s": "6.1e+12", "log10_rate_constant_per_s": {"rev-vdW-DF2": [-10.1, -6.1, -3.2], "r²SCAN+rVV10": [-12.9, -8.4, -5.3], "optB88-vdW": [-10.2, -6.2, -3.4], "RPBE": [-9.8, -5.8, -3.1], "range": [3.1, 2.6, 2.2], "range_without_RPBE": [2.8, 2.3, 2.1]}}}, "in_rev-vdW-DF2": {"apart": {"COH*": "C to 1 Mo and 1 Si", "C*": "C to 2 Mo and 3 Si", "OH*": "O to 1 Mo and 1 Si"}, "along_the_path": {"before": {"eV_against_the_top_on_the_structures_mesh": -0.1, "parting_C1–O2_Å": 1.52, "bonded": "C to 1 Mo and 2 Si; O to 1 Si"}, "top": {"eV_against_the_top_on_the_structures_mesh": 0.0, "parting_C1–O2_Å": 1.83, "bonded": "C to 1 Mo and 2 Si; O to 1 Si"}, "after": {"eV_against_the_top_on_the_structures_mesh": -1.02, "parting_C1–O2_Å": 2.89, "bonded": "C to 1 Mo and 3 Si; O to 1 Si"}}, "at_the_top": {"bonds_to_the_slab_Å": {"C1–Si(s)": [1.85, 1.87], "C1–Mo(s)": [2.1], "O2–Si(s)": [1.82]}, "own_bonds_Å": {"O2–H3": 0.98}, "bader_charge_e": -2.16, "bader_charges_e": {"C1": -1.55, "O2": -1.17, "H3": 0.57}, "work_function_eV": {"clean": 5.07, "with_it": 4.82}, "d_band_centre_of_the_bonded_atoms_when_clean_eV": -0.28, "largest_move_of_a_slab_atom_Å": 0.47, "wavenumbers_cm-1": "271i 185 394 483 504 638 752 887 3492", "structure_Å": "C1 0.00 0.00 -0.01; O2 -1.53 -0.04 0.99; H3 -1.57 0.88 1.34; Mo(s) -0.28 1.09 -1.78; Si(s) 0.61 -1.42 -1.03; Si(s) 1.53 1.05 0.18; Si(s) -2.46 -0.18 -0.56"}}, "run_times": ["a search for a fragment's poses with the learned potential PET-MAD (63 atoms): 140 s on 16 vCPUs (AMD EPYC).", "a search for a step's saddles with the learned potential PET-MAD (63 atoms): 611 s on 16 vCPUs (AMD EPYC).", "rev-vdW-DF2 search for a saddle and its ends in our DFT code, with the learned potential PET-MAD choosing the steps (63 atoms): 251 s on 16 vCPUs (AMD EPYC).", "rev-vdW-DF2 relaxation of a slab in our DFT code (60 atoms): 35 s on 16 vCPUs (Intel Xeon).", "rev-vdW-DF2 single point on a slab in our DFT code, with a search for lower electronic states, 3 runs (60 to 63 atoms): 17 to 303 s each on 16 vCPUs (AMD EPYC, Intel Xeon).", "r²SCAN+rVV10 single point on a slab in our DFT code, with a search for lower electronic states, 2 runs (60 to 63 atoms): 61 to 115 s each on 16 vCPUs (AMD EPYC, Intel Xeon).", "optB88-vdW single point on a slab in our DFT code, with a search for lower electronic states, 2 runs (60 to 63 atoms): 37 to 101 s each on 16 vCPUs (AMD EPYC, Intel Xeon).", "RPBE single point on a slab in our DFT code, with a search for lower electronic states, 2 runs (60 to 63 atoms): 25 to 34 s each on 16 vCPUs (Intel Xeon).", "searches for saddles and their ends with a learned potential, and not DFT (63 atoms): 17 s on one shared H100.", "rev-vdW-DF2 force constants of an adsorbate by finite differences in our DFT code (63 atoms): 197 s on 16 vCPUs (AMD EPYC)."]}